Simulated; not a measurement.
{"formula": "KPbIF2", "space_group": "Cmcm", "property": "refractive index and optical absorption", "method": {"name": "r²SCAN with spin–orbit coupling, by independent particles, with the shift that would give HSE06's gap without the coupling, and without excitons, local fields or phonons", "program": "dft", "known_error": "In our tests it missed 15 measured gaps of compounds of Tl, Pb or Bi by 0.4 eV on average, mostly too low, and eight refractive indices were 4% too high."}, "notes": ["Each transition is smeared by 0.1 eV, which limits how well an onset is placed.", "In our tests on five halides of Tl or Pb, HSE06's gap with the coupling was 0.4 to 1.0 eV narrower than the measured one.", "The remaining notes are on the crystal's structure and ground state.", "Without spin–orbit coupling, the gap in r²SCAN of a halide of Tl or Pb is typically about 10% too narrow.", "With spin–orbit coupling a gap in r²SCAN is usually too narrow, so it needn't be nearer the real one than the gap without."], "values": {"refractive_index_at_long_wavelengths": 1.95, "electronic_permittivity": 3.79, "refractive_index_at_589_nm": 2.03, "refractive_index_at_589_nm_by_polarisation": {"along a": 2.07, "along b": 1.97, "along c": 2.04}, "birefringence_at_long_wavelengths": 0.07, "birefringence_at_589_nm": 0.094, "abbe_number": 16, "onset_of_direct_absorption_at_1_per_μm_eV": 3.76, "onset_above_band_gap_eV": 0.15, "onset_of_direct_absorption_at_10_per_μm_eV": 3.99, "direct_absorption_at_589_nm_per_μm": 0, "efficiency_of_an_ideal_solar_cell_0.5_μm_thick_by_direct_absorption_percent": 0.4}, "structure": {"cell": {"a": 6.23, "b": 13.409, "c": 5.973}, "sites": [["K", "4c", 0, 0.0965, 0.25], ["Pb", "4c", 0, 0.4055, 0.25], ["I", "4c", 0, 0.7571, 0.25], ["F", "8e", 0.2827, 0, 0]], "relaxed_in": "r²SCAN", "starting_structure": "a calculated one from the Open Quantum Materials Database"}, "ground_state": {"method": "r²SCAN", "program": "dft", "energy_above_hull_meV_per_atom": 0, "magnetic_order": "none"}, "notes_on_the_results": {"notes": ["Every transition is moved up by 0.52 eV, which without the coupling would make the least direct gap 4.37 eV, as in HSE06. The coupling narrows r²SCAN's least direct gap by 0.70 eV, to 3.15 eV, which the shift makes 3.67 eV. It narrows r²SCAN's band gap by 0.54 eV, and the same change turns the 4.15 eV in HSE06 into 3.61 eV.", "Some polarisation reaches 1 per μm at 3.73 eV, and at 3.85 eV all of them do, a spread of 0.12 eV. By axis, it is first reached at 3.73 eV along a, 3.85 eV along b and 3.79 eV along c.", "Up to 11 eV, the mean ε₂, smoothed by 0.1 eV, has peaks of 3.9 at 4.6 eV, 5.1 at 7.0 eV and 4.1 at 8.6 eV.", "Without the coupling, by the same functional and shift, absorption would reach 1 per μm at 4.52 eV, which is 0.37 eV above its band gap of 4.15 eV; the spread between polarisations would be 0.15 eV; the index at 589 nm would be 1.98; the Abbe number would be 20.7; a film's efficiency would be 0.0%."]}, "run_times": {"this_property": ["HSE06 single point with band energies (10 atoms, 36 k-points, bands at 5 k-points): 23 s on 16 vCPUs (Intel Xeon).", "r²SCAN+SOC single point with band energies (10 atoms, 36 k-points, with a search for the band edges over many further k-points): 16 s on 16 vCPUs (Intel Xeon).", "r²SCAN+SOC single point with independent-particle optics (10 atoms, 162 k-points, 4,374-point k-mesh for the optics, 200 bands): 20 min on 16 vCPUs (Intel Xeon).", "r²SCAN single point with independent-particle optics (10 atoms, 162 k-points, 4,374-point k-mesh for the optics, 100 bands): 1.8 min on 16 vCPUs (Intel Xeon).", "r²SCAN single point with independent-particle optics (10 atoms, 96 k-points, 48-point k-mesh for the optics, 100 bands, k·p interpolation between the k-points): 59 s on 4 vCPUs (Intel Xeon).", "Together these used 5.9 vCPU-hours."]}}